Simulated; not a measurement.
{"formula": "Ti3Co5P4", "space_group": "Pm", "property": "magnetic ground state among collinear orders", "method": {"name": "r²SCAN", "program": "dft", "known_error": "On metals of V to Ni other than oxides and halides in our tests, it told rightly whether a magnet has a net moment or is an antiferromagnet in 82 of 96, made strong magnets' net moments 14% too large on average, and gave moments to 13 of 22 that have no magnetic order. Its competing phases and elements may have used any of our builds. Put on one zero, their energies agreed within 0.13 meV per atom in nine of ten, but about one magnetic run in fifty ended in another state."}, "notes": ["The moments are spins alone, and a site's is that within a sphere whose radius is about 0.4 of its atom's shortest bond.", "A label such as Ti1 counts that element's sites, in the structure's order.", "The polarisation is averaged over about 0.1 eV.", "Moments that are too large can reverse the polarisation's sign, as they do in iron.", "r²SCAN puts the magnetic metals Cr, Fe and Co too low in energy beside many of their compounds, so one that has been made can seem unstable, most of all where that element is among its competing phases.", "In our tests r²SCAN made most magnetic metals' net moments too large, a few by over half. A weak moment can be several times too large, and even a large one may not be real."], "caution": "Some of these results are doubtful; see the notes after them.", "values": {"magnetic_order": "ferromagnetic", "kind_of_order_is_decided_in_this_method": true, "net_moment_μB_per_formula_unit": 3.8, "magnetisation_T": 0.31, "site_moments_μB": {"Ti1": 0.15, "Ti2": 0.04, "Ti3": -0.05, "Co1": 0.71, "Co2": 0.5, "Co3": 1.58, "Co4": 0.51, "Co5": 0.56}, "spin_polarisation_at_fermi_level_percent": 4, "list_of_orders": [{"order": "parallel spins", "energy_meV_per_magnetic_atom": 0}, {"order": "spins opposed in all of the Co3–Co5 pairs at 5.69 Å", "energy_meV_per_magnetic_atom": 13.9}, {"order": "no moments", "energy_meV_per_magnetic_atom": 135}]}, "structure": {"cell": {"a": 5.927, "b": 3.556, "c": 6.695, "beta": 90.91}, "sites": [["Ti", "1a", 0, 0, 0], ["Ti", "1a", 0.4965, 0, 0.8488], ["Ti", "1b", 0.5402, 0.5, 0.4911], ["Co", "1a", 0.3801, 0, 0.2331], ["Co", "1a", 0.8781, 0, 0.6079], ["Co", "1b", 0.0581, 0.5, 0.3414], ["Co", "1b", 0.1638, 0.5, 0.7319], ["Co", "1b", 0.6711, 0.5, 0.1139], ["P", "1a", 0.2413, 0, 0.5424], ["P", "1a", 0.7581, 0, 0.2975], ["P", "1b", 0.2923, 0.5, 0.0559], ["P", "1b", 0.7913, 0.5, 0.795]], "relaxed_in": "r²SCAN", "starting_structure": "a guess, made by putting other elements into another crystal's structure, and relaxing or resizing it with learned potentials"}, "ground_state": {"method": "r²SCAN", "program": "dft", "energy_above_hull_meV_per_atom": 37}, "notes_on_the_results": {"notes": ["By their coarse meshes of k-points, the list's energies can be several meV off.", "This is the lowest state found from 13 collinear starts. The list's distances and energies, per magnetic atom, are from rougher runs with fewer k-points, on the structure relaxed from parallel spins. With the two compared states relaxed and with the full k-points, the best other state lies 13.6 meV per magnetic atom higher. The atoms that count as magnetic here are 4/5 of the Co."]}}